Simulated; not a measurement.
{"formula": "NpCoBeP2", "space_group": "I-4m2", "property": "plasma frequency and Fermi velocity", "method": {"name": "r²SCAN", "program": "The DFT code and BoltzTraP2 26.3.1", "known_error": "In our tests on 28 metals, its plasma frequencies missed the measured ones by 13% in the median and were mostly too high, most of all in the magnets Fe and FeSn, at 1.7 and 2.6 times the measured."}, "notes": ["BoltzTraP2 interpolated the bands from 2018 irreducible k-points. The sums over the Fermi surface are at 300 K, without spin–orbit coupling, averaged over magnetic domains. The plasma frequency is Drude's, unscreened. All electrons are taken to have one mean free path λ, which isn't calculated. Correlations that make electrons heavier are left out.", "In reality an actinide's 5f bands are much changed by spin–orbit coupling and by correlation, which are left out, so these figures are only a rough guide wherever those bands reach the Fermi level.", "These are the figures of the magnetic order that is given, and can change much with that order.", "The remaining notes are on the crystal's structure and ground state.", "r²SCAN puts the magnetic metals Cr, Fe and Co too low in energy beside many of their compounds, so one that has been made can seem unstable, most of all where that element is among its competing phases.", "A partly filled 5f shell has several states in r²SCAN, and a calculation can end in one that is up to 0.1 eV per atom above the lowest, with another gap and another ranking of the magnetic orders. In our tests, r²SCAN's volumes for metals with moments on uranium, plutonium or americium ran from 6% too small to 15% too large.", "The ground state's moments on neptunium are the spins alone, without the orbital moments that spin–orbit coupling brings. The real moments on neptunium, and their order, may be quite different, and in many such metals they vanish.", "DFT can miss strong correlation in the 5f bands of neptunium, so the real states at the Fermi level may be quite different.", "r²SCAN can give a metal moments that are too large, or that the real one lacks, and can choose the wrong order."], "caution": "The crystal's structure or ground state is in some doubt; see the notes after the results.", "values": {"plasma_frequency_eV": 3.26, "rms_fermi_velocity_1e5_m_per_s": 3.42, "resistivity_times_mean_free_path_1e-16_ohm_m2": 17.5, "lowest_plasma_frequency_eV": 3.18, "highest_plasma_frequency_eV": 3.41, "resistivity_times_mean_free_path_along_best_axis_1e-16_ohm_m2": 17.4, "resistivity_times_mean_free_path_along_worst_axis_1e-16_ohm_m2": 17.7, "spin_polarisation_of_current_percent": -41}, "structure": {"cell": {"a": 3.638, "c": 10.728}, "sites": [["Np", "2a", 0, 0, 0], ["Co", "2c", 0, 0.5, 0.25], ["Be", "2d", 0, 0.5, 0.75], ["P", "4e", 0, 0, 0.3656]], "relaxed_in": "r²SCAN", "starting_structure": "a calculated one from the Alexandria database"}, "ground_state": {"method": "r²SCAN", "program": "dft", "energy_above_hull_meV_per_atom": 65, "magnetic_order": "ferromagnetic", "kind_of_order_is_decided_in_this_method": false}, "notes_on_the_results": {"notes": ["The plasma frequency is 3.18 eV in the ab plane and 3.41 along c, with a root mean square of 3.26.", "The resistivity times λ is 17.4 × 10⁻¹⁶ Ω m² in the ab plane and 17.7 along c, with a harmonic mean of 17.5.", "The mean plasma frequency is 1.77 eV for the majority spin and 2.73 eV for the minority spin, which add in squares. In these sums the two spins have 0.23 and 0.26 states per eV and atom, with root-mean-square velocities of 2.71 and 3.96 × 10⁵ m/s. With one relaxation time, the current's spin polarisation is 41%, in favour of the minority spin.", "The remaining notes are on the crystal's structure and ground state.", "The magnetic order is undecided, since an order that lay near or below parallel spins in rougher runs has no final run on this structure.", "A distortion to a lower symmetry strains the crystal by up to 0.5%, which is averaged out in the structure that is given.", "Spin–orbit coupling takes the ground state's density of states at the Fermi level from 0.50 to 0.64 per eV per atom."]}, "run_times": {"this_property": ["r²SCAN single point with band energies, 6 runs (5 atoms, 1,200 k-points, spin-polarised): from 63 s to 2.2 min (both of those: bands at 320 k-points) on 16 vCPUs (Intel Xeon), summing to 9.8 min.", "BoltzTraP2, band interpolation and Boltzmann transport, 3 runs (5 atoms, 6 bands): from 5 s (266 irreducible k-points) to 19 s (2,018 irreducible k-points) on 4 vCPUs (AMD EPYC), summing to 30 s.", "Together these used 2.7 vCPU-hours."]}}